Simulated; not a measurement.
{"formula": "RbCuUS3", "space_group": "Cmcm", "property": "lattice thermal conductivity", "of": {"temperature_K": 600}, "method": {"name": "the phonons' Boltzmann equation with three-phonon, four-phonon and isotope scattering but none by spins, and wave-like tunnelling between branches, on forces from r²SCAN", "program": "The DFT code, phono3py 4.13 and FourPhonon 1.3, with our own scripts for the force constants", "known_error": "Our test against measurement left out runs that failed such a check."}, "notes": ["The forces are those of the ferromagnetic state that was calculated, at 0 K. Heat that the spins carry is left out, and so is their scattering of phonons. That scattering would lower the lattice's part, above all where the spins are disordered. In our test at 300 K, MnF₂, MnO and MnTe, and NiO and Fe₂O₃ with a U, came out at 0.7 to 1.4 times their measured conductivities, but Cr₂O₃ at 3.4 times.", "An element's sites are numbered in the order in which the structure lists them.", "Wavevectors q are in the reciprocal axes of the conventional cell. After ≡ comes the shortest equivalent one.", "The vibrations are calculated without spin–orbit coupling, which can shift them with such heavy atoms.", "The remaining notes are on the crystal's structure and ground state.", "A partly filled 5f shell has several states in r²SCAN, and a calculation can end in one that is up to 0.1 eV per atom above the lowest, with another gap and another ranking of the magnetic orders.", "The ground state's moments on uranium are the spins alone, without the orbital moments that spin–orbit coupling brings. The real moments on uranium, and their order, may be quite different, or they may vanish.", "r²SCAN puts the filled 5f levels of uranium too high and the empty ones too low, so the real gap may be much wider than r²SCAN's.", "r²SCAN can choose the wrong magnetic order, or give one to a crystal that really has none."], "caution": "Some of these results are doubtful; see the notes after them.", "values": {"conductivity_W_per_m_K": null}, "structure": {"cell": {"a": 4.037, "b": 14.5, "c": 10.36}, "sites": [["Rb", "4c", 0, 0.2581, 0.25], ["Cu", "4c", 0, 0.5347, 0.25], ["U", "4a", 0, 0, 0], ["S", "4c", 0, 0.944, 0.25], ["S", "8f", 0, 0.3821, 0.5617]], "relaxed_in": "r²SCAN", "starting_structure": "a measured one from the Crystallography Open Database"}, "ground_state": {"method": "r²SCAN", "program": "dft", "energy_above_hull_meV_per_atom": 0, "magnetic_order": "ferromagnetic", "kind_of_order_is_decided_in_this_method": false}, "notes_on_the_results": {"notes": ["The conductivity isn't settled, since the fitted force constants miss the harmonic forces by 5.2%, where the limit is 5%. That is a failure of the fit, which in a magnet or a metal can come of the electrons changing their state as the atoms move.", "In displacements as large as thermal motion's at 600 K the cubic forces are 33.6% of the harmonic ones, and we trust force constants of the lattice at rest only up to 30%. Its phonons' widths are on average 6.1% of their frequencies. The solution itself came to 0.98 W/(m K), as a mean over directions. That and the figures below may be far off, and count as no values. In our tests, crystals that were too anharmonic mostly came out at 0.4 to 0.9 times their measured conductivities, but CuI at 4 times. The force constants were fitted to the forces in 118 randomly displaced supercells, with Born charges found by perturbation theory with PBEsol+U, on the crystal as relaxed in that, with a U of 4 eV on uranium.", "By direction, the solution came to 1.46 W/(m K) along a, 0.37 along b and 1.11 along c.", "The heat capacity is 1.61 MJ/(m³ K). In displacements as large as classical thermal motion's, the cubic forces are 34% of the harmonic ones. The strongest bonds set that figure, which says little of a loosely held atom. Over all the modes, most of which carry little heat, the phonons' widths are on average 6.1% of their frequencies, and would be 3.4% without four-phonon scattering. Four-phonon collisions make 24% of the scattering of those that carry the heat.", "Half of the heat is carried by phonons below 42 cm⁻¹, and nine tenths below 96, in a spectrum that reaches 319 and whose widest gap runs from 135 to 182. Half is carried by free paths of over 10 nm, in modes that hold 1.3% of the heat capacity. Half is carried by phonons that are faster than 1.9 km/s, and half by those that live longer than 5.4 ps. These medians follow whichever modes still carry the heat, so more scattering can raise them. Those figures are of the mean over directions. In the worst one, half of the heat is carried by modes that hold 0.21% of the heat capacity, and the carriers' velocities have a median component that way of 1.2 km/s, and their lifetimes a median of 8.4 ps. In the best, those are 0.97%, 1.6 km/s and 5.2 ps.", "By frequency, in steps of 20 cm⁻¹ from zero, the shares of the heat are 12, 35, 25, 13, 5, 4 and 1%, with 4% above 140. By branch, counted from the lowest at each wavevector, the first 6 carry 14, 18, 28, 11, 6 and 3%, and the other 30 together 21%.", "These are the 8 modes with the largest shares of the heat on this mesh of 750 wavevectors, each with its number of equivalent wavevectors, its frequency, speed and lifetime, and their joint share: branch 3 at q = (1/15, 0, 0), ×2, 24 cm⁻¹, 4.2 km/s, 26 ps, 3.6%; branch 3 at q = (0, 0, 1/5), ×2, 29 cm⁻¹, 4.0 km/s, 22 ps, 3.5%; branch 3 at q = (0, 1/5, 1/5), ×4, 30 cm⁻¹, 3.8 km/s, 10 ps, 2.3%; branch 2 at q = (1/15, 0, 1/5), ×4, 24 cm⁻¹, 2.8 km/s, 16 ps, 1.7%; branch 3 at q = (1/15, 1/5, 0), ×4, 27 cm⁻¹, 3.8 km/s, 8.9 ps, 1.7%; branch 3 at q = (1/15, 1/5, 1/5), ×8, 35 cm⁻¹, 3.3 km/s, 5.9 ps, 1.7%; branch 2 at q = (1/15, 0, 0), ×2, 13 cm⁻¹, 2.4 km/s, 37 ps, 1.7%; branch 2 at q = (1/15, 1/5, 1/5), ×8, 26 cm⁻¹, 2.5 km/s, 9.7 ps, 1.6%. The modes nearest Γ also stand for the longer waves that the mesh misses, so their shares, and those of the lowest frequencies, depend on the mesh. The four-phonon rates are sampled at random, so the lifetime and share of a mode that is scattered mostly that way can be far off.", "It would be 42% higher without four-phonon scattering, the same with one isotope of each element, and 2% lower by relaxation times, which treat every collision as resisting the flow. Tunnelling between modes gives 13% of it, or 0.12 W/(m K), which is left out of the shares of the heat above. Our own correction for the longest sound waves, which phono3py's mesh samples poorly, gives 10% of the conductivity. In grains of 100 nm, whose walls scatter every phonon, it is 0.84 W/(m K), or 86% as much. That includes 0.12 W/(m K) of tunnelling, which was calculated again with the walls' scattering added to the modes' widths. Of the heat in those grains, tunnelling aside, half is carried below 45 cm⁻¹ and nine tenths below 102, and the lowest three branches carry 54%. With tunnelling, the conductivity within such a grain is 1.25 W/(m K) along a, 0.31 along b and 0.95 along c. Tunnelling isn't calculated again for the mean values without four-phonon scattering and with one isotope of each element, but is held at 0.12 W/(m K).", "By the fitted force constants, the lowest optical mode at Γ is 47 cm⁻¹, with 48% of its kinetic energy on U, 41% on Rb and 11% on S; and the lowest mode of the waves that double the cell, at the zone-boundary point q = (1, 0, 0) ≡ (0, 1, 0), is 21 cm⁻¹, moving the atoms mostly along c, with 59% of its kinetic energy on U, 22% on S (14% on S2) and 15% on Cu. Under 40 cm⁻¹ the fit can be off by tens of cm⁻¹, and can hide a weak instability. A mode can be low because its atoms are heavy, so these shares needn't show which atom is held most loosely.", "At 600 K its phonons are strongly damped. Heat then also shifts their frequencies, which is left out, and can change the value by a third or more.", "Its harmonic spectrum, by frozen waves, isn't settled, since in the runs for the forces the crystal didn't keep the energy or the gap with which it relaxed. So its stability isn't known, and the same may have spoilt the numbers here.", "The remaining notes are on the crystal's structure and ground state.", "The magnetic order is undecided, since the lowest states are too close to rank with confidence.", "The magnetic order is in doubt, since the runs that ranked the orders may have filled the orbitals differently."]}, "run_times": {"this_property": ["Drawing of randomly displaced supercells: 1 s on 4 vCPUs (AMD EPYC).", "r²SCAN single point, 122 runs (spin-polarised): from 70 s (36 atoms, 3×3×3 k-mesh) to 21 min (60 atoms, 24 k-points) on 16 vCPUs, summing to 9.1 h.", "PBEsol+U single point, 6 runs (12 atoms, spin-polarised): from 18 s (20 k-points, light settings) to 2.2 min (45 k-points) on 4 vCPUs (AMD EPYC), summing to 5.5 min.", "PBEsol+U single point (12 atoms, 45 k-points, spin-polarised): 95 s on 16 vCPUs (AMD EPYC).", "PBEsol+U search for the lowest filling of the orbitals, 3 runs (12 atoms, 10 k-points, spin-polarised, light settings): 23 s to 1.7 min each on 4 vCPUs (AMD EPYC), summing to 3.6 min.", "PBEsol+U relaxation (12 atoms, 48 k-points, spin-polarised, 7 steps): 3.8 min on 4 vCPUs (AMD EPYC).", "PBEsol+U relaxation, 3 runs (12 atoms, spin-polarised): from 41 s (45 k-points, 2 steps) to 83 s (144 k-points, 2 steps) on 16 vCPUs (AMD EPYC), summing to 3.4 min.", "PBEsol+U single point with band energies, 2 runs (12 atoms, 144 k-points, spin-polarised): 39 s (bands at 83 k-points) and 45 s (bands at 31 k-points) on 16 vCPUs.", "PBEsol+U DFPT permittivity and Born charges with their ground state (12 atoms, 81 k-points, 288-point k-mesh for the field's response in a reduced basis, spin-polarised): 6.7 min on 16 vCPUs (AMD EPYC).", "phono3py and FourPhonon, phonon Boltzmann transport with three-phonon scattering and randomly sampled four-phonon processes, after a fit of force constants to given forces (12 atoms, 750 three-phonon q-points): 3.1 min on 16 vCPUs (AMD EPYC).", "Together these used 151 vCPU-hours."]}}